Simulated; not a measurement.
{"material": "amorphous Ta₀.₉Ga₀.₁O₂.₄ on monolayer WSe₂", "family": "amorphous insulators on monolayer channels", "design": {"channel": "WSe2", "host": "Ta", "guest": "Ga", "share": 0.1, "nitrogen": 0}, "what": "one periodic stack of amorphous Ta₀.₉Ga₀.₁O₂.₄ and monolayer WSe₂, with two interfaces", "formula": "Ga3Ta31W12H8O86Se24", "method": "A stack is periodic, with one perfect trigonal prismatic sheet of 12 formula units between the two faces of a film of the insulator. The film was melted and quenched alone by the learned potential PET-MAD, with every mass set to 25 u, and four hydrogens on each face, which extra anions balance (two H₂O in an oxide). Restraints kept it within 21 Å, the anions apart, and each hydrogen on an anion near its face. That potential, with D3's dispersion, laid the sheet on the film and set the stack's height. Then r²SCAN+rVV10 relaxed its atoms for up to about eight steps at Γ, and r²SCAN at one other k-point lined up the sheet and the film's middle by the potentials at their atoms. The insulator's edges are medians over 6 cells of the glass alone, which PET-MAD quenched and r²SCAN relaxed. They are from PBE0 with 1/ε∞ of exact exchange, in one snapshot of PET-MAD's zero-point and 300 K vibrations. The sheet is cut from the 2H crystal, as r²SCAN+rVV10 relaxes that. Its edges are the free sheet's in HSE06, each moved as spin–orbit coupling moves r²SCAN's. The code is our DFT code, but for the crystal, the spin–orbit shifts and the glass's ε∞, which are VASP's.", "check_against_measurements": {"summary": "This method failed its check, against 20 barriers for holes by photoemission on MoS₂ and WS₂ of one or more layers. A change of insulator was 1.31 eV off (root mean square), where 0.5 was allowed and predicting no change gives 1.28. The values were 1.0 eV off, and the worst, one each of TiO₂ and ZnO, 2.5 eV. Three changes of channel on silica were 0.95 eV off, against 0.57. Six conduction edges by internal photoemission were from 0.4 eV too low to 1.4 eV too high. These figures are from before hydrogen was tethered to the anions in the melt. The channel's gap, which the barrier for electrons subtracts, is unchecked, as are the density, the permittivity and the bonds.", "properties": {}}, "caveats": ["The barriers rest on the dipoles of the film's faces, which the potential and the assumed amount of hydrogen set, and the standard errors leave that out. The potential feels no long-range field, and nothing keeps a film unpolarised. So a stack's barriers are for the film's middle, between faces whose own can differ by 2 eV. An insulator that is grown on a sheet may meet it quite differently, and its screening of the sheet's gap isn't included.", "A stack has a gap if r²SCAN gives it over 0.3 eV at its one k-point. The others are averaged in, and the mean is unsound if they are the majority.", "By our own rule, a cell is partly crystallised if its cations' strongest Bragg peak is over half a perfect crystal's. Glassy ones have 0.15 to 0.4 of it, and some lie between.", "The hybrid's gaps of these glasses can miss those of real films by about 2 eV either way. Silica's is 9.9 eV against a measured 8.9 (Afanas'ev and Stesmans, 2000).", "The quick quench leaves defects in some films, such as molecules of water, or silicon with under four anions."], "this_stack": {"electron_barrier_ev": 0.653, "hole_barrier_ev": 3.239, "r2scan_gap_at_one_k_point_ev": 1.862}, "mean_of_all_stacks": {"electron_barrier_ev": 0.244, "hole_barrier_ev": 3.649, "percent_with_a_gap": 100.0}, "partly_crystallised": false, "strongest_bragg_peak_of_the_cations": 0.24, "closest_pair_across_without_hydrogen": {"atoms": "Se–O", "angstrom": 2.92}, "hydrogens_on_no_anion": 0, "oxygens_with_two_or_more_hydrogens": 3, "quench_ps": 13.8, "structure_from_learned_potential": {"lattice_angstrom": [[11.424, 0.0, 0.0], [-5.712, 9.894, 0.0], [0.0, 0.0, 24.651]], "sites_fractional": [["W", 0.1816, 0.6955, 0.0558], ["Se", 0.8482, 0.3614, 0.9893], ["Se", 0.8487, 0.3622, 0.1228], ["W", 0.3494, 0.0292, 0.056], ["Se", 0.0147, 0.6951, 0.9885], ["Se", 0.0156, 0.696, 0.1234], ["W", 0.1825, 0.1962, 0.056], ["Se", 0.8478, 0.8624, 0.9893], ["Se", 0.8491, 0.8616, 0.124], ["W", 0.3483, 0.5286, 0.0562], ["Se", 0.0146, 0.1944, 0.9888], ["Se", 0.0165, 0.196, 0.124], ["W", 0.515, 0.8623, 0.0569], ["Se", 0.1818, 0.5285, 0.9885], ["Se", 0.182, 0.5294, 0.1234], ["W", 0.5153, 0.362, 0.0564], ["Se", 0.1823, 0.0291, 0.9886], ["Se", 0.1826, 0.0292, 0.1225], ["W", 0.6815, 0.695, 0.0566], ["Se", 0.3492, 0.3625, 0.9886], ["Se", 0.3485, 0.3628, 0.1234], ["W", 0.849, 0.0293, 0.0573], ["Se", 0.5151, 0.6956, 0.9895], ["Se", 0.5147, 0.6951, 0.124], ["W", 0.6806, 0.1956, 0.0573], ["Se", 0.3495, 0.8621, 0.9886], ["Se", 0.3475, 0.8619, 0.1238], ["W", 0.8486, 0.5295, 0.0561], ["Se", 0.516, 0.1957, 0.9889], ["Se", 0.5136, 0.1952, 0.1244], ["W", 0.0153, 0.8619, 0.056], ["Se", 0.6818, 0.5289, 0.9889], ["Se", 0.6823, 0.5289, 0.1238], ["W", 0.0161, 0.3619, 0.0561], ["Se", 0.683, 0.0312, 0.9912], ["Se", 0.6814, 0.0284, 0.1248], ["O", 0.9792, 0.2398, 0.7346], ["O", 0.1958, 0.8601, 0.7668], ["O", 0.3048, 0.9149, 0.4291], ["O", 0.6338, 0.4118, 0.2721], ["O", 0.9066, 0.5004, 0.3485], ["O", 0.77, 0.0957, 0.8271], ["O", 0.2784, 0.1507, 0.7995], ["Ta", 0.8331, 0.8214, 0.4221], ["Ta", 0.6787, 0.5711, 0.5275], ["Ta", 0.6142, 0.1847, 0.7017], ["O", 0.326, 0.2206, 0.2419], ["O", 0.0457, 0.3851, 0.3235], ["Ta", 0.1523, 0.8525, 0.3875], ["O", 0.6937, 0.2874, 0.8659], ["O", 0.7347, 0.0647, 0.5508], ["O", 0.0815, 0.2139, 0.4019], ["O", 0.518, 0.8756, 0.4857], ["O", 0.2799, 0.1834, 0.5921], ["O", 0.5511, 0.4158, 0.5633], ["Ta", 0.242, 0.8677, 0.8368], ["O", 0.5758, 0.3691, 0.7987], ["O", 0.6104, 0.8894, 0.8915], ["Ta", 0.0937, 0.5256, 0.8275], ["O", 0.8144, 0.6912, 0.3632], ["Ta", 0.8184, 0.4968, 0.6397], ["Ta", 0.6063, 0.8927, 0.6774], ["O", 0.0113, 0.0697, 0.8053], ["O", 0.3619, 0.4318, 0.79], ["Ta", 0.7575, 0.6909, 0.7231], ["Ta", 0.0967, 0.9841, 0.7748], ["Ta", 0.6341, 0.1536, 0.573], ["O", 0.1389, 0.4846, 0.4269], ["O", 0.3274, 0.3031, 0.4757], ["O", 0.2513, 0.4992, 0.7092], ["O", 0.5437, 0.7945, 0.3055], ["Ta", 0.6618, 0.9342, 0.3527], ["O", 0.8371, 0.5784, 0.5617], ["Ta", 0.1629, 0.0758, 0.2777], ["O", 0.7522, 0.6253, 0.8075], ["O", 0.846, 0.9783, 0.3761], ["O", 0.9316, 0.8319, 0.7512], ["O", 0.4444, 0.1369, 0.7278], ["O", 0.0231, 0.8972, 0.4164], ["O", 0.672, 0.0923, 0.6472], ["O", 0.4459, 0.7464, 0.6984], ["O", 0.1642, 0.0491, 0.7035], ["Ta", 0.0593, 0.3988, 0.6981], ["Ta", 0.5918, 0.9467, 0.8196], ["Ta", 0.7571, 0.5206, 0.3345], ["Ta", 0.4827, 0.03, 0.4617], ["O", 0.4173, 0.5121, 0.2787], ["O", 0.7488, 0.3328, 0.5833], ["O", 0.5924, 0.4941, 0.4604], ["O", 0.1087, 0.7873, 0.5365], ["O", 0.0665, 0.6717, 0.4275], ["O", 0.1144, 0.3364, 0.5121], ["Ta", 0.6491, 0.881, 0.5302], ["O", 0.9149, 0.5125, 0.841], ["O", 0.8727, 0.6358, 0.2634], ["O", 0.0402, 0.3473, 0.8454], ["Ta", 0.179, 0.477, 0.5695], ["O", 0.8324, 0.554, 0.728], ["O", 0.6587, 0.1822, 0.4828], ["Ta", 0.4734, 0.3484, 0.4158], ["Ta", 0.9718, 0.6136, 0.498], ["Ta", 0.1028, 0.5541, 0.3639], ["O", 0.79, 0.9026, 0.4802], ["O", 0.0997, 0.3581, 0.6252], ["O", 0.0531, 0.1464, 0.2962], ["Ta", 0.1954, 0.3553, 0.445], ["Ta", 0.3211, 0.1234, 0.6553], ["Ta", 0.4546, 0.3701, 0.2854], ["O", 0.3673, 0.4707, 0.4037], ["O", 0.3759, 0.2993, 0.6905], ["O", 0.4399, 0.9657, 0.8405], ["O", 0.4542, 0.1819, 0.4378], ["O", 0.5455, 0.7784, 0.7934], ["Ga", 0.369, 0.3372, 0.5523], ["O", 0.5676, 0.5964, 0.733], ["O", 0.9875, 0.4976, 0.2345], ["O", 0.0572, 0.5318, 0.5338], ["O", 0.5006, 0.1515, 0.6282], ["O", 0.2829, 0.6097, 0.8091], ["O", 0.7351, 0.849, 0.6974], ["O", 0.774, 0.0856, 0.3069], ["O", 0.0627, 0.936, 0.2361], ["O", 0.6615, 0.3614, 0.675], ["Ga", 0.7545, 0.3036, 0.4289], ["O", 0.6211, 0.7552, 0.3935], ["O", 0.012, 0.6641, 0.6423], ["O", 0.6572, 0.3638, 0.3849], ["O", 0.7448, 0.2885, 0.7579], ["O", 0.2617, 0.9304, 0.6382], ["O", 0.3439, 0.4845, 0.5601], ["O", 0.2978, 0.62, 0.348], ["Ta", 0.7686, 0.4492, 0.7927], ["O", 0.2041, 0.9931, 0.3348], ["O", 0.1617, 0.6977, 0.8695], ["O", 0.8408, 0.696, 0.4751], ["O", 0.8433, 0.456, 0.4671], ["O", 0.5746, 0.8484, 0.6034], ["Ta", 0.9449, 0.1943, 0.3464], ["O", 0.3713, 0.2654, 0.3468], ["O", 0.9202, 0.4147, 0.6632], ["Ta", 0.4035, 0.6039, 0.7556], ["O", 0.5989, 0.0083, 0.7396], ["O", 0.76, 0.6348, 0.6519], ["O", 0.1318, 0.935, 0.8546], ["O", 0.2517, 0.6583, 0.6017], ["O", 0.5646, 0.5051, 0.351], ["O", 0.1479, 0.7312, 0.3335], ["O", 0.8534, 0.2399, 0.397], ["O", 0.0509, 0.5136, 0.755], ["O", 0.6395, 0.7031, 0.544], ["Ta", 0.4619, 0.62, 0.3471], ["Ta", 0.1661, 0.7648, 0.6043], ["O", 0.5726, 0.0012, 0.3932], ["Ta", 0.4048, 0.3037, 0.7658], ["O", 0.4544, 0.0362, 0.5361], ["Ga", 0.9478, 0.1852, 0.8064], ["H", 0.9376, 0.436, 0.2052], ["H", 0.9354, 0.7331, 0.2625], ["H", 0.9975, 0.4424, 0.2623], ["H", 0.9217, 0.59, 0.2489], ["H", 0.6968, 0.9013, 0.9018], ["H", 0.5989, 0.2262, 0.859], ["H", 0.7374, 0.2335, 0.8602], ["H", 0.8368, 0.6953, 0.8224]]}, "structure_after_r2scan": {"lattice_angstrom": [[11.424, 0.0, 0.0], [-5.712, 9.894, 0.0], [0.0, 0.0, 24.651]], "sites_fractional": [["W", 0.1576, 0.7301, 0.0515], ["Se", 0.8261, 0.3986, 0.985], ["Se", 0.8238, 0.3974, 0.1193], ["W", 0.3252, 0.0652, 0.0516], ["Se", 0.9914, 0.7309, 0.9839], ["Se", 0.993, 0.731, 0.1203], ["W", 0.1584, 0.2309, 0.0523], ["Se", 0.8266, 0.8976, 0.986], ["Se", 0.8257, 0.8974, 0.1203], ["W", 0.3251, 0.5636, 0.0527], ["Se", 0.9913, 0.2304, 0.9847], ["Se", 0.992, 0.2307, 0.1206], ["W", 0.4918, 0.8973, 0.0519], ["Se", 0.1581, 0.5619, 0.9846], ["Se", 0.159, 0.565, 0.1199], ["W", 0.492, 0.3975, 0.0522], ["Se", 0.1581, 0.065, 0.9841], ["Se", 0.1598, 0.0652, 0.1198], ["W", 0.6573, 0.7303, 0.0526], ["Se", 0.325, 0.3973, 0.9845], ["Se", 0.3255, 0.3971, 0.1203], ["W", 0.825, 0.065, 0.0528], ["Se", 0.4898, 0.7286, 0.985], ["Se", 0.4913, 0.7313, 0.1204], ["W", 0.6577, 0.2307, 0.0522], ["Se", 0.3248, 0.8977, 0.9837], ["Se", 0.3244, 0.8975, 0.1191], ["W", 0.8257, 0.5659, 0.0523], ["Se", 0.4924, 0.2317, 0.9839], ["Se", 0.4913, 0.2305, 0.1198], ["W", 0.9937, 0.8977, 0.0526], ["Se", 0.6586, 0.5647, 0.9845], ["Se", 0.6581, 0.5642, 0.1203], ["W", 0.9922, 0.3971, 0.0526], ["Se", 0.6588, 0.0657, 0.9848], ["Se", 0.6574, 0.0638, 0.1202], ["O", 0.9911, 0.2373, 0.7354], ["O", 0.2126, 0.8588, 0.7706], ["O", 0.3092, 0.9021, 0.4297], ["O", 0.6385, 0.3985, 0.2735], ["O", 0.9079, 0.482, 0.3521], ["O", 0.7813, 0.0985, 0.8267], ["O", 0.2876, 0.1474, 0.7999], ["Ta", 0.8361, 0.8082, 0.4234], ["Ta", 0.685, 0.5585, 0.5278], ["Ta", 0.6227, 0.1751, 0.7022], ["O", 0.3295, 0.211, 0.2422], ["O", 0.0508, 0.3712, 0.3245], ["Ta", 0.1565, 0.8397, 0.3877], ["O", 0.7049, 0.2803, 0.8655], ["O", 0.742, 0.054, 0.5506], ["O", 0.0862, 0.1987, 0.4041], ["O", 0.5219, 0.8626, 0.488], ["O", 0.2876, 0.1742, 0.5944], ["O", 0.5562, 0.4033, 0.5634], ["Ta", 0.256, 0.8685, 0.8409], ["O", 0.5829, 0.3606, 0.801], ["O", 0.6381, 0.8876, 0.8902], ["Ta", 0.1023, 0.523, 0.8286], ["O", 0.8198, 0.6773, 0.3641], ["Ta", 0.824, 0.4882, 0.6412], ["Ta", 0.6176, 0.8859, 0.6792], ["O", 0.0183, 0.0641, 0.8046], ["O", 0.3714, 0.4287, 0.7924], ["Ta", 0.7669, 0.6824, 0.7246], ["Ta", 0.1047, 0.9765, 0.7776], ["Ta", 0.6406, 0.1424, 0.5733], ["O", 0.1443, 0.4722, 0.4287], ["O", 0.3329, 0.2901, 0.4769], ["O", 0.2619, 0.4953, 0.7102], ["O", 0.5469, 0.7822, 0.3082], ["Ta", 0.6675, 0.9224, 0.3542], ["O", 0.8436, 0.5682, 0.5634], ["Ta", 0.1698, 0.0645, 0.2782], ["O", 0.7592, 0.6163, 0.8086], ["O", 0.8513, 0.9665, 0.3781], ["O", 0.9415, 0.8227, 0.7537], ["O", 0.4534, 0.1308, 0.7282], ["O", 0.0269, 0.8831, 0.4163], ["O", 0.6815, 0.0834, 0.6476], ["O", 0.4555, 0.7409, 0.6993], ["O", 0.1727, 0.0397, 0.7055], ["Ta", 0.071, 0.396, 0.699], ["Ta", 0.6052, 0.9434, 0.822], ["Ta", 0.7608, 0.5066, 0.3354], ["Ta", 0.4866, 0.0188, 0.4627], ["O", 0.4212, 0.5015, 0.2808], ["O", 0.7547, 0.3209, 0.5843], ["O", 0.5982, 0.4828, 0.4605], ["O", 0.1112, 0.7732, 0.5379], ["O", 0.0714, 0.6581, 0.4291], ["O", 0.1169, 0.3202, 0.5135], ["Ta", 0.6551, 0.8698, 0.5314], ["O", 0.9229, 0.5071, 0.8422], ["O", 0.8785, 0.6193, 0.2648], ["O", 0.0527, 0.3457, 0.8456], ["Ta", 0.1839, 0.4644, 0.5703], ["O", 0.8361, 0.5433, 0.7288], ["O", 0.6631, 0.1705, 0.4838], ["Ta", 0.4782, 0.3368, 0.4163], ["Ta", 0.9775, 0.6011, 0.499], ["Ta", 0.1048, 0.539, 0.3655], ["O", 0.7971, 0.8919, 0.4814], ["O", 0.1079, 0.3466, 0.6264], ["O", 0.0574, 0.1323, 0.2981], ["Ta", 0.1991, 0.3417, 0.4468], ["Ta", 0.3292, 0.1147, 0.658], ["Ta", 0.4593, 0.3585, 0.2851], ["O", 0.3723, 0.4567, 0.4051], ["O", 0.3826, 0.2926, 0.692], ["O", 0.4561, 0.9635, 0.8435], ["O", 0.458, 0.169, 0.4386], ["O", 0.553, 0.7732, 0.7945], ["Ga", 0.3741, 0.325, 0.5531], ["O", 0.5771, 0.5884, 0.7345], ["O", 0.976, 0.4688, 0.2346], ["O", 0.0613, 0.5158, 0.5323], ["O", 0.5092, 0.1406, 0.6294], ["O", 0.291, 0.6063, 0.8093], ["O", 0.7458, 0.8422, 0.6996], ["O", 0.7806, 0.0742, 0.3091], ["O", 0.0718, 0.9259, 0.2363], ["O", 0.667, 0.3523, 0.6752], ["Ga", 0.7607, 0.2935, 0.43], ["O", 0.6293, 0.7424, 0.395], ["O", 0.0174, 0.6616, 0.6446], ["O", 0.6601, 0.3497, 0.386], ["O", 0.7545, 0.2833, 0.7572], ["O", 0.2697, 0.9229, 0.6393], ["O", 0.3488, 0.4733, 0.5584], ["O", 0.3015, 0.6058, 0.3503], ["Ta", 0.7751, 0.4398, 0.7947], ["O", 0.2109, 0.9785, 0.3348], ["O", 0.1697, 0.6958, 0.8699], ["O", 0.8468, 0.6858, 0.4764], ["O", 0.8389, 0.445, 0.4697], ["O", 0.5864, 0.8391, 0.605], ["Ta", 0.9514, 0.1812, 0.3483], ["O", 0.3764, 0.2534, 0.3468], ["O", 0.9334, 0.4137, 0.6624], ["Ta", 0.4139, 0.6007, 0.7574], ["O", 0.6094, 0.0024, 0.7406], ["O", 0.7667, 0.6269, 0.6527], ["O", 0.1405, 0.9333, 0.8558], ["O", 0.2495, 0.643, 0.6036], ["O", 0.569, 0.4911, 0.3519], ["O", 0.1484, 0.7137, 0.3346], ["O", 0.8608, 0.2292, 0.3992], ["O", 0.0595, 0.509, 0.7558], ["O", 0.6425, 0.6886, 0.543], ["Ta", 0.4653, 0.6067, 0.3479], ["Ta", 0.1711, 0.7566, 0.6063], ["O", 0.5793, 0.9893, 0.3956], ["Ta", 0.414, 0.3011, 0.7671], ["O", 0.4586, 0.0245, 0.537], ["Ga", 0.9593, 0.1836, 0.8073], ["H", 0.9218, 0.4068, 0.2062], ["H", 0.9413, 0.7165, 0.2626], ["H", 0.9936, 0.4168, 0.2614], ["H", 0.9236, 0.5701, 0.2493], ["H", 0.724, 0.9106, 0.9061], ["H", 0.6082, 0.2211, 0.8623], ["H", 0.7449, 0.2228, 0.8589], ["H", 0.8405, 0.6854, 0.8259]]}, "definitions": "The barrier for holes is the channel's valence edge less the insulator's, and that for electrons is the insulator's conduction edge less the channel's. By our own rule, the glass's valence edge passes over one filled level for every 20 anions, which in oxides usually puts it 0.2 to 0.7 eV under the highest, and with nitrogen can put it further. Its conduction edge passes over up to as many empty levels that are spread over fewer than ten atoms.", "run_times": ["r²SCAN and HSE06 on the channel in our DFT code, 2 runs (3 to 12 atoms): 24 to 45 s each on 16 vCPUs (AMD EPYC, Intel Xeon).", "melt, quench and vibrations of the glass with PET-MAD, 6 runs (102 atoms): 1,835 to 2,426 s each on 4 vCPUs (AMD EPYC).", "r²SCAN relaxation of the glass in our DFT code, 6 runs (102 atoms): 229 to 603 s each on 16 vCPUs (AMD EPYC).", "levels of the glass in our DFT code, once with HSE06 and twice with dielectric-dependent PBE0, 6 runs (102 atoms): 253 to 460 s each on 16 vCPUs (AMD EPYC, Intel Xeon).", "melt and quench of the film with PET-MAD, 16 runs (128 atoms): 971 to 2,256 s each on 4 vCPUs (AMD EPYC, Intel Xeon).", "relaxation of the sheet on the film with PET-MAD and D3, 16 runs (164 atoms): 318 to 765 s each on 4 vCPUs (AMD EPYC, Intel Xeon).", "r²SCAN+rVV10 relaxation of the stack in our DFT code, 16 runs (164 atoms): 89 to 148 s each on 16 vCPUs (AMD EPYC)."]}